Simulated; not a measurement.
{"formula": "TlCl4", "space_group": "C2/m", "property": "relaxed structure and formation energy", "method": {"name": "r²SCAN+rVV10", "program": "our DFT code", "known_error": "On layered crystals in our tests, it missed measured formation enthalpies by 0.08 eV per atom and volumes by 1.9% on average. Its competing phases and elements may have used any of our builds. Put on one zero, their energies agreed within 0.13 meV per atom in nine of ten, but about one magnetic run in fifty ended in another state."}, "notes": ["A learned potential took the relaxation's first steps, and DFT finished it. No distortion of lower symmetry was looked for, except any that an order of spins or orbitals brings, so the crystal may be unstable against one.", "The values with spin–orbit coupling rest on a further run, with no atom moved. All the others leave it out. In our tests on six compounds, our DFT code and VASP differed by 0.01 eV per atom on average in the coupling's effect on the formation energy.", "The hull is built from a list of measured and predicted phases of these elements, in the same method. Most of those were relaxed by a learned potential and then loosely by DFT, which in a few left the potential's cell as it was.", "Without spin–orbit coupling, which lowers free atoms of Tl, Pb, Bi and Po, the cohesive energy is too high.", "A label such as Cl1 counts that element's sites, in the structure's order.", "The formation energy is relative to hcp Tl and Cl₂ molecules.", "Our list of phases has no other structure of this formula, so none was compared.", "The gap of a halide in r²SCAN+rVV10 is typically 25 to 35% too narrow, by our tests."], "values": {"formation_energy_eV_per_atom": -0.755, "energy_above_hull_meV_per_atom": 37, "cohesive_energy_eV_per_atom": 2.28, "band_gap_eV": 2.12, "gap_is_direct": false, "least_direct_gap_eV": 2.21, "density_g_per_cm3": 3.57, "volume_Å3_per_atom": 32.23, "magnetic_order": "none", "formation_energy_with_spin_orbit_eV_per_atom": -0.738, "band_gap_with_spin_orbit_eV": 2.13, "least_direct_gap_with_spin_orbit_eV": 2.21, "dimensions_of_bonding": 2, "is_polar": false, "nearest_neighbours_Å": {"Cl–Cl": 1.99, "Tl–Cl": 2.6}, "neighbours": {"Tl": "6 Cl (2 at 2.60 and 4 at 2.61 Å) [TlCl₆ octahedron, angles 86 to 94°]", "Cl1": "2 Tl at 2.61 Å (94° apart)", "Cl2": "1 Cl at 1.99 Å", "Cl3": "2 Tl at 2.60 and 2.61 Å (93° apart)"}, "shortest_distances_of_other_pairs_Å": {"Tl–Tl": 3.79}, "lowest_mixture_of_other_formulas": [{"formula": "TlCl3", "space_group": "C2/m", "share_of_atoms": 0.8, "formation_energy_eV_per_atom": -0.939, "structure_is_from": "the Materials Project"}, {"formula": "Cl2", "space_group": "Cmce", "share_of_atoms": 0.2, "formation_energy_eV_per_atom": -0.207, "structure_is_from": "the Materials Project"}], "energy_above_that_mixture_meV_per_atom": 37}, "structure": {"cell": {"a": 6.583, "b": 11.387, "c": 8.793, "beta": 102.04}, "sites": [["Tl", "4g", 0, 0.1673, 0], ["Cl", "4i", 0.1059, 0, 0.8288], ["Cl", "4i", 0.3517, 0, 0.5085], ["Cl", "8j", 0.1277, 0.3239, 0.8256]], "relaxed_in": "r²SCAN+rVV10", "before_relaxation": {"source": "a calculated one from the Open Quantum Materials Database", "space_group": "C2/m", "cell": {"a": 6.736, "b": 11.537, "c": 8.901, "beta": 98.96}, "sites": [["Tl", "4g", 0, 0.1681, 0], ["Cl", "4i", 0.1113, 0, 0.8289], ["Cl", "4i", 0.3637, 0, 0.5306], ["Cl", "8j", 0.1451, 0.3224, 0.8277]]}}, "notes_on_the_results": {"notes": ["Through its 6 Cl, Tl shares edges with 3 Tl.", "The strongest bonds, judged by their lengths, form layers and separate Cl₂ groups, and the shortest contact between those is Cl–Cl at 3.53 Å.", "No moments survive from a start with parallel spins.", "The band gap is indirect, from a point near k = (0.32, 0, −0.31) to Γ. The least direct gap lies at Γ. Here k is in the reciprocal axes of the conventional cell."]}, "run_times": {"relaxation_and_ground_state": ["The learned potential PET-MAD, first guess at the structure, which DFT may not use (10 atoms): 17 s on 4 vCPUs (AMD EPYC).", "Our DFT code, r²SCAN+rVV10 single point, 2 runs (10 atoms): 14 s (18 k-points) and 31 s (30 k-points, spin-polarised) on 4 vCPUs (Intel Xeon).", "Our DFT code, r²SCAN+rVV10 relaxation, 3 runs (10 atoms): from 9 s (30 k-points, 2 steps) to 20 s (30 k-points, 8 steps) on 16 vCPUs (Intel Xeon), summing to 40 s.", "Our DFT code, r²SCAN+rVV10 single point with band energies (10 atoms, 30 k-points, bands at 69 k-points): 6 s on 16 vCPUs (Intel Xeon).", "Our DFT code, r²SCAN+rVV10 single point with band energies, 2 runs (10 atoms, 30 k-points): 6 s (bands at 16 k-points) and 19 s (bands at 11 k-points) on 4 vCPUs.", "Our DFT code, r²SCAN+rVV10+SOC single point with band energies (10 atoms, 18 k-points, bands at 12 k-points): 12 s on 16 vCPUs (Intel Xeon).", "Together these used 21 vCPU-minutes."]}}